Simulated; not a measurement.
{"formula": "FeCO3", "space_group": "C2/c", "property": "effective masses", "method": {"name": "r²SCAN+U without spin–orbit coupling or phonons, as the bare bands' conductivity masses, averaged over each edge's carriers at 300 K", "program": "The DFT code and BoltzTraP2 26.3.1"}, "notes": ["A carrier's mass is the harmonic mean over directions.", "The distance to the next band is the least at one k-point, among the states within 0.1 eV of the edge.", "The moments are held in their order, which a real crystal may have lost at 300 K. Another order, even of nearly the same energy, can halve or double a heavy mass.", "Values are capped at 50 mₑ. A heavier mass is only rough, and the interpolation's noise can make it far too light.", "These masses can depend strongly on the U, and with the same U two codes differed by a quarter in one of our tests. Real carriers in such a crystal may hop as small polarons, which are left out.", "The remaining notes are on the crystal's structure and ground state.", "In our tests on oxides, the gap in r²SCAN with a U missed measured ones by 0.5 eV on average, and was about as often too wide as too narrow.", "r²SCAN+U can choose the wrong magnetic order, or give one to a crystal that really has none.", "With a U, an order of the d orbitals can distort a crystal far more than it really does."], "caution": "Some of these results are doubtful; see the notes after them.", "structure": {"cell": {"a": 8.066, "b": 4.749, "c": 5.763, "beta": 117.32}, "sites": [["Fe", "4c", 0.25, 0.25, 0], ["C", "4e", 0, 0.2458, 0.25], ["O", "4e", 0, 0.9754, 0.25], ["O", "8f", 0.1369, 0.3813, 0.2464]], "relaxed_in": "r²SCAN+U (U = 2.5 eV on Fe)", "starting_structure": "a measured one from the Crystallography Open Database"}, "values": {"electron_mass_mₑ": 3.5, "electron_masses_by_direction_mₑ": {"along b": 1.8, "at 27° from c": 5.4, "at 27° from the normal to the bc plane": 9.7}, "electron_density_of_states_mass_mₑ": 6.0, "effective_density_of_conduction_states_at_300_K_per_cm3": 3.7e+20, "distance_to_the_next_conduction_band_of_its_spin_eV": 0.0, "hole_mass_mₑ": 20, "hole_masses_by_direction_mₑ": {"at 14° from the normal to the bc plane": 11, "along b": 23, "at 14° from c": "over 50"}, "hole_density_of_states_mass_mₑ": 14, "effective_density_of_valence_states_at_300_K_per_cm3": 1.2e+21, "distance_to_the_next_valence_band_of_its_spin_eV": 0.0}, "ground_state": {"method": "r²SCAN+U", "program": "dft", "energy_above_hull_meV_per_atom": 0, "magnetic_order": "antiferromagnetic"}, "notes_on_the_results": {"notes": ["Holes: 11.1 mₑ at 14° from the normal to the bc plane, 23.2 along b and 63 at 14° from c, with a harmonic mean of 20.1. Their density-of-states mass, with all bands and valleys, is 13.5 mₑ. At the edge's own wavevector, the next band of its spin lies 0.14 eV lower. Among the states within 0.1 eV of the edge, that vertical distance falls to zero.", "The magnetic cell is twice as large as the crystal's primitive cell. That folds the bands, so the next band can be the same one, brought from another wavevector.", "The remaining notes are on the crystal's structure and ground state.", "The crystal's relaxation began in space group R-3c with 10 atoms in the primitive cell, and didn't keep that symmetry."], "on_the_method": {"known_error": "We have no test on magnets or on bands as narrow as its electrons' and holes', whose masses depend strongly on the functional and the U, and whose real carriers often hop as small polarons."}}, "run_times": {"this_property": ["r²SCAN+U single point with band energies, 6 runs (20 atoms, 192 k-points, spin-polarised): from 25 s (bands at 1 k-point) to 56 s (bands at 320 k-points) on 16 vCPUs (AMD EPYC), summing to 4.3 min.", "BoltzTraP2, band interpolation and Boltzmann transport (20 atoms, 12 bands, 564 irreducible k-points): 9 s on 4 vCPUs (AMD EPYC).", "Together these used 69 vCPU-minutes."]}}